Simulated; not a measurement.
{"series": "A film of a polar (Pca2₁) fluorite-type crystal (001), 8 cation planes thick, at the polar bulk's lattice, between Ti-ended TiN(111) electrodes, with 1 O added for each outermost cation at the top face", "what_changes": "the film", "about": "These values are gathered from the members' own records, and the series may have further members that aren't given here. A pair of members is compared in the methods that have both. The methods disagree on it if two put it in opposite orders, each by more than any stated margin, and it's otherwise too close to tell if one is within that margin. Signs are counted likewise. A percentage is null where the mean size is within the margin. Agreement between methods doesn't show that they're right.", "quantities": [{"quantity": "the electron barrier at the top electrode, with the polarisation pointing towards it, with HSE06's band edges, in eV", "methods_and_checks": ["Each is a shorted, periodic stack at 0 K, relaxed in r²SCAN+rVV10 in VASP from one domain, with interfaces that the learned potential PET-MAD proposed. The other methods are single points on that structure. The electrodes are strained onto the film, by amounts and in cells that can differ between members. An alloy is one ordered arrangement. A stack with an electrode of pure Fe, Co or Ni has collinear spin, and any other has no spin, even if it's magnetic. A barrier is the distance from the Fermi level to the film's band edge, extrapolated to its outermost cations along the straight line of the electrostatic potential at its middle's atoms, whose slope is the field. In a polar (001) fluorite that line is fitted with a tail from each face, which falls to 31% a plane, so its field is the one that the middle would have without the faces' distortions. The values with HSE06's edges are r²SCAN+rVV10's, moved by HSE06's shift of the edge in the film's bulk, so for one bulk their changes are r²SCAN+rVV10's own. These ideal interfaces miss our marks against measured ones, which are rough, oxidised and full of defects. Our 52 barriers with HSE06's edges are a mean of 0.6 eV (28%) off, counting three that we couldn't calculate as wholly wrong, and their changes between electrodes 0.47 eV (94%), with 71% of signs right. In GaN the Fermi level always came out too near the valence band, by up to 1.2 eV. In our own tests, HSE06 in the whole stack differed from its edges alone by a mean of 0.15 eV, and by up to 0.7 (25%). An electrode twice as thick moved two stacks' barriers by up to 0.07 eV (3%), and Quantum ESPRESSO matched VASP's PBEsol barriers to a mean of 0.01 eV (under 1%). Faces of nearly the same energy can have very different barriers, and the search can miss a lower one. Between HfO₂, Hf₀.₅Zr₀.₅O₂ and ZrO₂ on one electrode, beyond the usual shift between those films, 30% of the barriers differed by over 0.25 eV (14% of their mean), and the worst by 2.5 eV, which can reverse the change on switching. So such a difference may come from the face that was found, and not from the film or electrode."], "members": [{"member": "HfO₂", "note": "Its cell has 79 Å², with an electrode strained by up to 1%.", "HSE06's edges on r²SCAN+rVV10's line-up": 1.24}, {"member": "Hf₀.₅Zr₀.₅O₂", "note": "Its cell has 79 Å², with an electrode strained by up to 1%. The film is reconstructed at the face that the polarisation points towards, which can move a barrier by several tenths of an eV. It has doubts on spin, carriers that may spill into the film in r²SCAN+rVV10 and a barrier that electrons in the film probably pin.", "HSE06's edges on r²SCAN+rVV10's line-up": 0.71}, {"member": "ZrO₂", "note": "Its cell has 80 Å², with an electrode strained by up to 2%. The film is reconstructed at the face that the polarisation points towards, which can move a barrier by several tenths of an eV. It has doubts on carriers that may spill into the film in r²SCAN+rVV10 and a barrier that electrons in the film probably pin.", "HSE06's edges on r²SCAN+rVV10's line-up": 1.58}]}, {"quantity": "the electron barrier at the top electrode, with the polarisation pointing towards it, in eV", "methods_and_checks": ["Each is a shorted, periodic stack at 0 K, relaxed in r²SCAN+rVV10 in VASP from one domain, with interfaces that the learned potential PET-MAD proposed. The other methods are single points on that structure. The electrodes are strained onto the film, by amounts and in cells that can differ between members. An alloy is one ordered arrangement. A stack with an electrode of pure Fe, Co or Ni has collinear spin, and any other has no spin, even if it's magnetic. A barrier is the distance from the Fermi level to the film's band edge, extrapolated to its outermost cations along the straight line of the electrostatic potential at its middle's atoms, whose slope is the field. In a polar (001) fluorite that line is fitted with a tail from each face, which falls to 31% a plane, so its field is the one that the middle would have without the faces' distortions. These ideal interfaces miss our marks against measured ones, which are rough, oxidised and full of defects. Our 52 barriers with HSE06's edges are a mean of 0.6 eV (28%) off, counting three that we couldn't calculate as wholly wrong, and their changes between electrodes 0.47 eV (94%), with 71% of signs right. In GaN the Fermi level always came out too near the valence band, by up to 1.2 eV. In our own tests, HSE06 in the whole stack differed from its edges alone by a mean of 0.15 eV, and by up to 0.7 (25%). An electrode twice as thick moved two stacks' barriers by up to 0.07 eV (3%), and Quantum ESPRESSO matched VASP's PBEsol barriers to a mean of 0.01 eV (under 1%). Faces of nearly the same energy can have very different barriers, and the search can miss a lower one. Between HfO₂, Hf₀.₅Zr₀.₅O₂ and ZrO₂ on one electrode, beyond the usual shift between those films, 30% of the barriers differed by over 0.25 eV (14% of their mean), and the worst by 2.5 eV, which can reverse the change on switching. So such a difference may come from the face that was found, and not from the film or electrode."], "members": [{"member": "HfO₂", "note": "Its cell has 79 Å², with an electrode strained by up to 1%.", "r²SCAN+rVV10": 0.82, "PBEsol": 0.74, "LDA": 0.7, "RPBE": 0.81, "TASK": 1.12}, {"member": "Hf₀.₅Zr₀.₅O₂", "note": "Its cell has 79 Å², with an electrode strained by up to 1%. The film is reconstructed at the face that the polarisation points towards, which can move a barrier by several tenths of an eV. It has doubts on spin, carriers that may spill into the film in r²SCAN+rVV10 and a barrier that electrons in the film probably pin.", "r²SCAN+rVV10": 0.29, "PBEsol": 0.26, "LDA": 0.27, "RPBE": 0.27, "TASK": 0.37}, {"member": "ZrO₂", "note": "Its cell has 80 Å², with an electrode strained by up to 2%. The film is reconstructed at the face that the polarisation points towards, which can move a barrier by several tenths of an eV. It has doubts on carriers that may spill into the film in r²SCAN+rVV10 and a barrier that electrons in the film probably pin.", "r²SCAN+rVV10": 1.17, "PBEsol": 1.01, "LDA": 1.0, "RPBE": 1.05, "TASK": 1.4}], "agreement": {"margin": 0.05, "all methods": {"on_each_member's_sign": {"agree": 3, "disagree": 0}, "on_each_pair's_order": {"agree": 3, "disagree": 0}}, "PBEsol against r²SCAN+rVV10": {"on_each_member's_sign": {"agree": 3, "disagree": 0}, "on_each_pair's_order": {"agree": 3, "disagree": 0}, "mean_difference": -0.09, "mean_absolute_difference_as_percent_of_the_mean_size": 11.8, "mean_absolute_difference_in_changes_between_members_as_percent_of_their_mean_size": 14.8}, "LDA against r²SCAN+rVV10": {"on_each_member's_sign": {"agree": 3, "disagree": 0}, "on_each_pair's_order": {"agree": 3, "disagree": 0}, "mean_difference": -0.103, "mean_absolute_difference_as_percent_of_the_mean_size": 13.6, "mean_absolute_difference_in_changes_between_members_as_percent_of_their_mean_size": 17.0}, "RPBE against r²SCAN+rVV10": {"on_each_member's_sign": {"agree": 3, "disagree": 0}, "on_each_pair's_order": {"agree": 3, "disagree": 0}, "mean_difference": -0.05, "mean_absolute_difference_as_percent_of_the_mean_size": 6.6, "mean_absolute_difference_in_changes_between_members_as_percent_of_their_mean_size": 12.5}, "TASK against r²SCAN+rVV10": {"on_each_member's_sign": {"agree": 3, "disagree": 0}, "on_each_pair's_order": {"agree": 3, "disagree": 0}, "mean_difference": 0.203, "mean_absolute_difference_as_percent_of_the_mean_size": 26.8, "mean_absolute_difference_in_changes_between_members_as_percent_of_their_mean_size": 25.0}}}, {"quantity": "the electron barrier at the top electrode, with the polarisation pointing away from it, with HSE06's band edges, in eV", "methods_and_checks": ["Each is a shorted, periodic stack at 0 K, relaxed in r²SCAN+rVV10 in VASP from one domain, with interfaces that the learned potential PET-MAD proposed. The other methods are single points on that structure. The electrodes are strained onto the film, by amounts and in cells that can differ between members. An alloy is one ordered arrangement. A stack with an electrode of pure Fe, Co or Ni has collinear spin, and any other has no spin, even if it's magnetic. A barrier is the distance from the Fermi level to the film's band edge, extrapolated to its outermost cations along the straight line of the electrostatic potential at its middle's atoms, whose slope is the field. In a polar (001) fluorite that line is fitted with a tail from each face, which falls to 31% a plane, so its field is the one that the middle would have without the faces' distortions. The values with HSE06's edges are r²SCAN+rVV10's, moved by HSE06's shift of the edge in the film's bulk, so for one bulk their changes are r²SCAN+rVV10's own. These ideal interfaces miss our marks against measured ones, which are rough, oxidised and full of defects. Our 52 barriers with HSE06's edges are a mean of 0.6 eV (28%) off, counting three that we couldn't calculate as wholly wrong, and their changes between electrodes 0.47 eV (94%), with 71% of signs right. In GaN the Fermi level always came out too near the valence band, by up to 1.2 eV. In our own tests, HSE06 in the whole stack differed from its edges alone by a mean of 0.15 eV, and by up to 0.7 (25%). An electrode twice as thick moved two stacks' barriers by up to 0.07 eV (3%), and Quantum ESPRESSO matched VASP's PBEsol barriers to a mean of 0.01 eV (under 1%). Faces of nearly the same energy can have very different barriers, and the search can miss a lower one. Between HfO₂, Hf₀.₅Zr₀.₅O₂ and ZrO₂ on one electrode, beyond the usual shift between those films, 30% of the barriers differed by over 0.25 eV (14% of their mean), and the worst by 2.5 eV, which can reverse the change on switching. So such a difference may come from the face that was found, and not from the film or electrode."], "members": [{"member": "HfO₂", "note": "Its cell has 79 Å², with an electrode strained by up to 1%.", "HSE06's edges on r²SCAN+rVV10's line-up": 1.97}, {"member": "Hf₀.₅Zr₀.₅O₂", "note": "Its cell has 79 Å², with an electrode strained by up to 1%. The film is reconstructed at the face that the polarisation points towards, which can move a barrier by several tenths of an eV. It has doubts on spin, carriers that may spill into the film in r²SCAN+rVV10 and a barrier that electrons in the film probably pin.", "HSE06's edges on r²SCAN+rVV10's line-up": 1.93}, {"member": "ZrO₂", "note": "Its cell has 80 Å², with an electrode strained by up to 2%. The film is reconstructed at the face that the polarisation points towards, which can move a barrier by several tenths of an eV. It has doubts on carriers that may spill into the film in r²SCAN+rVV10 and a barrier that electrons in the film probably pin.", "HSE06's edges on r²SCAN+rVV10's line-up": 1.72}]}, {"quantity": "the electron barrier at the top electrode, with the polarisation pointing away from it, in eV", "methods_and_checks": ["Each is a shorted, periodic stack at 0 K, relaxed in r²SCAN+rVV10 in VASP from one domain, with interfaces that the learned potential PET-MAD proposed. The other methods are single points on that structure. The electrodes are strained onto the film, by amounts and in cells that can differ between members. An alloy is one ordered arrangement. A stack with an electrode of pure Fe, Co or Ni has collinear spin, and any other has no spin, even if it's magnetic. A barrier is the distance from the Fermi level to the film's band edge, extrapolated to its outermost cations along the straight line of the electrostatic potential at its middle's atoms, whose slope is the field. In a polar (001) fluorite that line is fitted with a tail from each face, which falls to 31% a plane, so its field is the one that the middle would have without the faces' distortions. These ideal interfaces miss our marks against measured ones, which are rough, oxidised and full of defects. Our 52 barriers with HSE06's edges are a mean of 0.6 eV (28%) off, counting three that we couldn't calculate as wholly wrong, and their changes between electrodes 0.47 eV (94%), with 71% of signs right. In GaN the Fermi level always came out too near the valence band, by up to 1.2 eV. In our own tests, HSE06 in the whole stack differed from its edges alone by a mean of 0.15 eV, and by up to 0.7 (25%). An electrode twice as thick moved two stacks' barriers by up to 0.07 eV (3%), and Quantum ESPRESSO matched VASP's PBEsol barriers to a mean of 0.01 eV (under 1%). Faces of nearly the same energy can have very different barriers, and the search can miss a lower one. Between HfO₂, Hf₀.₅Zr₀.₅O₂ and ZrO₂ on one electrode, beyond the usual shift between those films, 30% of the barriers differed by over 0.25 eV (14% of their mean), and the worst by 2.5 eV, which can reverse the change on switching. So such a difference may come from the face that was found, and not from the film or electrode."], "members": [{"member": "HfO₂", "note": "Its cell has 79 Å², with an electrode strained by up to 1%.", "r²SCAN+rVV10": 1.54, "PBEsol": 1.35, "LDA": 1.29, "RPBE": 1.44, "TASK": 2.0}, {"member": "Hf₀.₅Zr₀.₅O₂", "note": "Its cell has 79 Å², with an electrode strained by up to 1%. The film is reconstructed at the face that the polarisation points towards, which can move a barrier by several tenths of an eV. It has doubts on spin, carriers that may spill into the film in r²SCAN+rVV10 and a barrier that electrons in the film probably pin.", "r²SCAN+rVV10": 1.51, "PBEsol": 1.31, "LDA": 1.3, "RPBE": 1.36, "TASK": 1.82}, {"member": "ZrO₂", "note": "Its cell has 80 Å², with an electrode strained by up to 2%. The film is reconstructed at the face that the polarisation points towards, which can move a barrier by several tenths of an eV. It has doubts on carriers that may spill into the film in r²SCAN+rVV10 and a barrier that electrons in the film probably pin.", "r²SCAN+rVV10": 1.31, "PBEsol": 1.13, "LDA": 1.12, "RPBE": 1.17, "TASK": 1.58}], "agreement": {"margin": 0.05, "all methods": {"on_each_member's_sign": {"agree": 3, "disagree": 0}, "on_each_pair's_order": {"agree": 2, "disagree": 0, "too_close_to_tell": 1}}, "PBEsol against r²SCAN+rVV10": {"on_each_member's_sign": {"agree": 3, "disagree": 0}, "on_each_pair's_order": {"agree": 2, "disagree": 0, "too_close_to_tell": 1}, "mean_difference": -0.19, "mean_absolute_difference_as_percent_of_the_mean_size": 13.1, "mean_absolute_difference_in_changes_between_members_as_percent_of_their_mean_size": 8.7}, "LDA against r²SCAN+rVV10": {"on_each_member's_sign": {"agree": 3, "disagree": 0}, "on_each_pair's_order": {"agree": 2, "disagree": 0, "too_close_to_tell": 1}, "mean_difference": -0.217, "mean_absolute_difference_as_percent_of_the_mean_size": 14.9, "mean_absolute_difference_in_changes_between_members_as_percent_of_their_mean_size": 26.1}, "RPBE against r²SCAN+rVV10": {"on_each_member's_sign": {"agree": 3, "disagree": 0}, "on_each_pair's_order": {"agree": 2, "disagree": 0, "too_close_to_tell": 1}, "mean_difference": -0.13, "mean_absolute_difference_as_percent_of_the_mean_size": 8.9, "mean_absolute_difference_in_changes_between_members_as_percent_of_their_mean_size": 21.7}, "TASK against r²SCAN+rVV10": {"on_each_member's_sign": {"agree": 3, "disagree": 0}, "on_each_pair's_order": {"agree": 2, "disagree": 0, "too_close_to_tell": 1}, "mean_difference": 0.347, "mean_absolute_difference_as_percent_of_the_mean_size": 23.9, "mean_absolute_difference_in_changes_between_members_as_percent_of_their_mean_size": 82.6}}}, {"quantity": "the upward polarisation in the film's middle, as a share of the bulk's at the same strain, after relaxing from the upward state", "methods_and_checks": ["Each is a shorted, periodic stack at 0 K, relaxed in r²SCAN+rVV10 in VASP from one domain, with interfaces that the learned potential PET-MAD proposed. The other methods are single points on that structure. The electrodes are strained onto the film, by amounts and in cells that can differ between members. An alloy is one ordered arrangement. A stack with an electrode of pure Fe, Co or Ni has collinear spin, and any other has no spin, even if it's magnetic. The barriers' changes on switching also miss our mark. Eight are a mean of 0.7 eV (130%) from measured ones, which is worse than guessing no change. SrRuO₃'s screening length on BaTiO₃ is 2.1 and 3.4 times two measured ones. An electrode twice as thick moved two stacks' changes by 0.05 eV (14 and 10%). Faces of nearly the same energy can have very different barriers, and the search can miss a lower one. Between HfO₂, Hf₀.₅Zr₀.₅O₂ and ZrO₂ on one electrode, beyond the usual shift between those films, 30% of the barriers differed by over 0.25 eV (14% of their mean), and the worst by 2.5 eV, which can reverse the change on switching. So such a difference may come from the face that was found, and not from the film or electrode."], "members": [{"member": "HfO₂", "note": "Its cell has 79 Å², with an electrode strained by up to 1%.", "r²SCAN+rVV10": 0.95}, {"member": "Hf₀.₅Zr₀.₅O₂", "note": "Its cell has 79 Å², with an electrode strained by up to 1%. The film is reconstructed at the face that the polarisation points towards, which can move a barrier by several tenths of an eV. It has doubts on spin, carriers that may spill into the film in r²SCAN+rVV10 and a barrier that electrons in the film probably pin.", "r²SCAN+rVV10": 0.89}, {"member": "ZrO₂", "note": "Its cell has 80 Å², with an electrode strained by up to 2%. The film is reconstructed at the face that the polarisation points towards, which can move a barrier by several tenths of an eV. It has doubts on carriers that may spill into the film in r²SCAN+rVV10 and a barrier that electrons in the film probably pin.", "r²SCAN+rVV10": 1.04}]}, {"quantity": "the downward polarisation in the film's middle, as a share of the bulk's at the same strain, after relaxing from the downward state", "methods_and_checks": ["Each is a shorted, periodic stack at 0 K, relaxed in r²SCAN+rVV10 in VASP from one domain, with interfaces that the learned potential PET-MAD proposed. The other methods are single points on that structure. The electrodes are strained onto the film, by amounts and in cells that can differ between members. An alloy is one ordered arrangement. A stack with an electrode of pure Fe, Co or Ni has collinear spin, and any other has no spin, even if it's magnetic. The barriers' changes on switching also miss our mark. Eight are a mean of 0.7 eV (130%) from measured ones, which is worse than guessing no change. SrRuO₃'s screening length on BaTiO₃ is 2.1 and 3.4 times two measured ones. An electrode twice as thick moved two stacks' changes by 0.05 eV (14 and 10%). Faces of nearly the same energy can have very different barriers, and the search can miss a lower one. Between HfO₂, Hf₀.₅Zr₀.₅O₂ and ZrO₂ on one electrode, beyond the usual shift between those films, 30% of the barriers differed by over 0.25 eV (14% of their mean), and the worst by 2.5 eV, which can reverse the change on switching. So such a difference may come from the face that was found, and not from the film or electrode."], "members": [{"member": "HfO₂", "note": "Its cell has 79 Å², with an electrode strained by up to 1%.", "r²SCAN+rVV10": 0.95}, {"member": "Hf₀.₅Zr₀.₅O₂", "note": "Its cell has 79 Å², with an electrode strained by up to 1%. The film is reconstructed at the face that the polarisation points towards, which can move a barrier by several tenths of an eV. It has doubts on spin, carriers that may spill into the film in r²SCAN+rVV10 and a barrier that electrons in the film probably pin.", "r²SCAN+rVV10": 0.8}, {"member": "ZrO₂", "note": "Its cell has 80 Å², with an electrode strained by up to 2%. The film is reconstructed at the face that the polarisation points towards, which can move a barrier by several tenths of an eV. It has doubts on carriers that may spill into the film in r²SCAN+rVV10 and a barrier that electrons in the film probably pin.", "r²SCAN+rVV10": 0.82}]}, {"quantity": "the top electrode's electron barrier with the polarisation pointing away from it, less that with it pointing towards it, in eV", "methods_and_checks": ["Each is a shorted, periodic stack at 0 K, relaxed in r²SCAN+rVV10 in VASP from one domain, with interfaces that the learned potential PET-MAD proposed. The other methods are single points on that structure. The electrodes are strained onto the film, by amounts and in cells that can differ between members. An alloy is one ordered arrangement. A stack with an electrode of pure Fe, Co or Ni has collinear spin, and any other has no spin, even if it's magnetic. A barrier is the distance from the Fermi level to the film's band edge, extrapolated to its outermost cations along the straight line of the electrostatic potential at its middle's atoms, whose slope is the field. In a polar (001) fluorite that line is fitted with a tail from each face, which falls to 31% a plane, so its field is the one that the middle would have without the faces' distortions. A cubic electrode on a perovskite starts from one registry in both polarities, and otherwise each polarity has its own lowest interfaces. A change in their bonding can outweigh the imperfect screening, and reverse the sign. The barriers' changes on switching also miss our mark. Eight are a mean of 0.7 eV (130%) from measured ones, which is worse than guessing no change. SrRuO₃'s screening length on BaTiO₃ is 2.1 and 3.4 times two measured ones. An electrode twice as thick moved two stacks' changes by 0.05 eV (14 and 10%). Faces of nearly the same energy can have very different barriers, and the search can miss a lower one. Between HfO₂, Hf₀.₅Zr₀.₅O₂ and ZrO₂ on one electrode, beyond the usual shift between those films, 30% of the barriers differed by over 0.25 eV (14% of their mean), and the worst by 2.5 eV, which can reverse the change on switching. So such a difference may come from the face that was found, and not from the film or electrode."], "members": [{"member": "HfO₂", "note": "Its cell has 79 Å², with an electrode strained by up to 1%.", "r²SCAN+rVV10": 0.72, "PBEsol": 0.61, "LDA": 0.59, "RPBE": 0.63, "TASK": 0.89}, {"member": "Hf₀.₅Zr₀.₅O₂", "note": "Its cell has 79 Å², with an electrode strained by up to 1%. The film is reconstructed at the face that the polarisation points towards, which can move a barrier by several tenths of an eV. It has doubts on spin, carriers that may spill into the film in r²SCAN+rVV10 and a barrier that electrons in the film probably pin.", "r²SCAN+rVV10": 1.22, "PBEsol": 1.05, "LDA": 1.03, "RPBE": 1.09, "TASK": 1.45}, {"member": "ZrO₂", "note": "Its cell has 80 Å², with an electrode strained by up to 2%. The film is reconstructed at the face that the polarisation points towards, which can move a barrier by several tenths of an eV. It has doubts on carriers that may spill into the film in r²SCAN+rVV10 and a barrier that electrons in the film probably pin.", "r²SCAN+rVV10": 0.14, "PBEsol": 0.11, "LDA": 0.12, "RPBE": 0.12, "TASK": 0.18}], "agreement": {"margin": 0.05, "all methods": {"on_each_member's_sign": {"agree": 3, "disagree": 0}, "on_each_pair's_order": {"agree": 3, "disagree": 0}}, "PBEsol against r²SCAN+rVV10": {"on_each_member's_sign": {"agree": 3, "disagree": 0}, "on_each_pair's_order": {"agree": 3, "disagree": 0}, "mean_difference": -0.103, "mean_absolute_difference_as_percent_of_the_mean_size": 14.9, "mean_absolute_difference_in_changes_between_members_as_percent_of_their_mean_size": 13.0}, "LDA against r²SCAN+rVV10": {"on_each_member's_sign": {"agree": 3, "disagree": 0}, "on_each_pair's_order": {"agree": 3, "disagree": 0}, "mean_difference": -0.113, "mean_absolute_difference_as_percent_of_the_mean_size": 16.3, "mean_absolute_difference_in_changes_between_members_as_percent_of_their_mean_size": 15.7}, "RPBE against r²SCAN+rVV10": {"on_each_member's_sign": {"agree": 3, "disagree": 0}, "on_each_pair's_order": {"agree": 3, "disagree": 0}, "mean_difference": -0.08, "mean_absolute_difference_as_percent_of_the_mean_size": 11.5, "mean_absolute_difference_in_changes_between_members_as_percent_of_their_mean_size": 10.2}, "TASK against r²SCAN+rVV10": {"on_each_member's_sign": {"agree": 3, "disagree": 0}, "on_each_pair's_order": {"agree": 3, "disagree": 0}, "mean_difference": 0.147, "mean_absolute_difference_as_percent_of_the_mean_size": 21.2, "mean_absolute_difference_in_changes_between_members_as_percent_of_their_mean_size": 17.6}}}, {"quantity": "the top electrode's effective screening length, in Å", "methods_and_checks": ["Each is a shorted, periodic stack at 0 K, relaxed in r²SCAN+rVV10 in VASP from one domain, with interfaces that the learned potential PET-MAD proposed. The other methods are single points on that structure. The electrodes are strained onto the film, by amounts and in cells that can differ between members. An alloy is one ordered arrangement. A stack with an electrode of pure Fe, Co or Ni has collinear spin, and any other has no spin, even if it's magnetic. A barrier is the distance from the Fermi level to the film's band edge, extrapolated to its outermost cations along the straight line of the electrostatic potential at its middle's atoms, whose slope is the field. In a polar (001) fluorite that line is fitted with a tail from each face, which falls to 31% a plane, so its field is the one that the middle would have without the faces' distortions. The effective screening length is ε₀ times the barrier's change on switching, over the displacement field's. A cubic electrode on a perovskite starts from one registry in both polarities, and otherwise each polarity has its own lowest interfaces. A change in their bonding can outweigh the imperfect screening, and reverse the sign. The barriers' changes on switching also miss our mark. Eight are a mean of 0.7 eV (130%) from measured ones, which is worse than guessing no change. SrRuO₃'s screening length on BaTiO₃ is 2.1 and 3.4 times two measured ones. An electrode twice as thick moved two stacks' changes by 0.05 eV (14 and 10%). Faces of nearly the same energy can have very different barriers, and the search can miss a lower one. Between HfO₂, Hf₀.₅Zr₀.₅O₂ and ZrO₂ on one electrode, beyond the usual shift between those films, 30% of the barriers differed by over 0.25 eV (14% of their mean), and the worst by 2.5 eV, which can reverse the change on switching. So such a difference may come from the face that was found, and not from the film or electrode."], "members": [{"member": "HfO₂", "note": "Its cell has 79 Å², with an electrode strained by up to 1%.", "r²SCAN+rVV10": 0.062}, {"member": "Hf₀.₅Zr₀.₅O₂", "note": "Its cell has 79 Å², with an electrode strained by up to 1%. The film is reconstructed at the face that the polarisation points towards, which can move a barrier by several tenths of an eV. It has doubts on spin, carriers that may spill into the film in r²SCAN+rVV10 and a barrier that electrons in the film probably pin.", "r²SCAN+rVV10": 0.122}, {"member": "ZrO₂", "note": "Its cell has 80 Å², with an electrode strained by up to 2%. The film is reconstructed at the face that the polarisation points towards, which can move a barrier by several tenths of an eV. It has doubts on carriers that may spill into the film in r²SCAN+rVV10 and a barrier that electrons in the film probably pin.", "r²SCAN+rVV10": 0.013}]}, {"quantity": "the built-in voltage, as the top's electron barrier less the bottom's at no displacement field, in V", "methods_and_checks": ["Each is a shorted, periodic stack at 0 K, relaxed in r²SCAN+rVV10 in VASP from one domain, with interfaces that the learned potential PET-MAD proposed. The other methods are single points on that structure. The electrodes are strained onto the film, by amounts and in cells that can differ between members. An alloy is one ordered arrangement. A stack with an electrode of pure Fe, Co or Ni has collinear spin, and any other has no spin, even if it's magnetic. A barrier is the distance from the Fermi level to the film's band edge, extrapolated to its outermost cations along the straight line of the electrostatic potential at its middle's atoms, whose slope is the field. In a polar (001) fluorite that line is fitted with a tail from each face, which falls to 31% a plane, so its field is the one that the middle would have without the faces' distortions. The four built-in voltages that we checked against measurements were a mean of 1.3 V (about 190%) off, and two had the wrong sign. Faces of nearly the same energy can have very different barriers, and the search can miss a lower one. Between HfO₂, Hf₀.₅Zr₀.₅O₂ and ZrO₂ on one electrode, beyond the usual shift between those films, 30% of the barriers differed by over 0.25 eV (14% of their mean), and the worst by 2.5 eV, which can reverse the change on switching. So such a difference may come from the face that was found, and not from the film or electrode."], "members": [{"member": "HfO₂", "note": "Its cell has 79 Å², with an electrode strained by up to 1%.", "r²SCAN+rVV10": -0.03, "PBEsol": 0.03, "LDA": 0.02, "RPBE": 0.0, "TASK": -0.03}, {"member": "Hf₀.₅Zr₀.₅O₂", "note": "Its cell has 79 Å², with an electrode strained by up to 1%. The film is reconstructed at the face that the polarisation points towards, which can move a barrier by several tenths of an eV. It has doubts on spin, carriers that may spill into the film in r²SCAN+rVV10 and a barrier that electrons in the film probably pin.", "r²SCAN+rVV10": 0.35, "PBEsol": 0.35, "LDA": 0.37, "RPBE": 0.35, "TASK": 0.38}, {"member": "ZrO₂", "note": "Its cell has 80 Å², with an electrode strained by up to 2%. The film is reconstructed at the face that the polarisation points towards, which can move a barrier by several tenths of an eV. It has doubts on carriers that may spill into the film in r²SCAN+rVV10 and a barrier that electrons in the film probably pin.", "r²SCAN+rVV10": 0.52, "PBEsol": 0.44, "LDA": 0.45, "RPBE": 0.47, "TASK": 0.64}], "agreement": {"margin": 0.05, "all methods": {"on_each_member's_sign": {"agree": 2, "disagree": 0, "too_close_to_tell": 1}, "on_each_pair's_order": {"agree": 3, "disagree": 0}}, "PBEsol against r²SCAN+rVV10": {"on_each_member's_sign": {"agree": 2, "disagree": 0, "too_close_to_tell": 1}, "on_each_pair's_order": {"agree": 3, "disagree": 0}, "mean_difference": -0.00667, "mean_absolute_difference_as_percent_of_the_mean_size": 15.6, "mean_absolute_difference_in_changes_between_members_as_percent_of_their_mean_size": 25.5}, "LDA against r²SCAN+rVV10": {"on_each_member's_sign": {"agree": 2, "disagree": 0, "too_close_to_tell": 1}, "on_each_pair's_order": {"agree": 3, "disagree": 0}, "mean_difference": 0.0, "mean_absolute_difference_as_percent_of_the_mean_size": 15.6, "mean_absolute_difference_in_changes_between_members_as_percent_of_their_mean_size": 21.8}, "RPBE against r²SCAN+rVV10": {"on_each_member's_sign": {"agree": 2, "disagree": 0, "too_close_to_tell": 1}, "on_each_pair's_order": {"agree": 3, "disagree": 0}, "mean_difference": -0.00667, "mean_absolute_difference_as_percent_of_the_mean_size": 8.9, "mean_absolute_difference_in_changes_between_members_as_percent_of_their_mean_size": 14.5}, "TASK against r²SCAN+rVV10": {"on_each_member's_sign": {"agree": 2, "disagree": 0, "too_close_to_tell": 1}, "on_each_pair's_order": {"agree": 3, "disagree": 0}, "mean_difference": 0.05, "mean_absolute_difference_as_percent_of_the_mean_size": 16.7, "mean_absolute_difference_in_changes_between_members_as_percent_of_their_mean_size": 21.8}}}, {"quantity": "the energy polarised upwards less downwards, in J/m²", "methods_and_checks": ["Each is a shorted, periodic stack at 0 K, relaxed in r²SCAN+rVV10 in VASP from one domain, with interfaces that the learned potential PET-MAD proposed. The other methods are single points on that structure. The electrodes are strained onto the film, by amounts and in cells that can differ between members. An alloy is one ordered arrangement. A stack with an electrode of pure Fe, Co or Ni has collinear spin, and any other has no spin, even if it's magnetic. These energies have no measured values to be checked against. Faces of nearly the same energy can have very different barriers, and the search can miss a lower one. Between HfO₂, Hf₀.₅Zr₀.₅O₂ and ZrO₂ on one electrode, beyond the usual shift between those films, 30% of the barriers differed by over 0.25 eV (14% of their mean), and the worst by 2.5 eV, which can reverse the change on switching. So such a difference may come from the face that was found, and not from the film or electrode."], "members": [{"member": "HfO₂", "note": "Its cell has 79 Å², with an electrode strained by up to 1%.", "r²SCAN+rVV10": -0.36, "PBEsol": -0.44, "LDA": -0.49, "RPBE": -0.39}, {"member": "Hf₀.₅Zr₀.₅O₂", "note": "Its cell has 79 Å², with an electrode strained by up to 1%. The film is reconstructed at the face that the polarisation points towards, which can move a barrier by several tenths of an eV. It has doubts on spin, carriers that may spill into the film in r²SCAN+rVV10 and a barrier that electrons in the film probably pin.", "r²SCAN+rVV10": -0.15, "PBEsol": -0.16, "LDA": -0.14, "RPBE": -0.23}, {"member": "ZrO₂", "note": "Its cell has 80 Å², with an electrode strained by up to 2%. The film is reconstructed at the face that the polarisation points towards, which can move a barrier by several tenths of an eV. It has doubts on carriers that may spill into the film in r²SCAN+rVV10 and a barrier that electrons in the film probably pin.", "r²SCAN+rVV10": -0.31, "PBEsol": -0.3, "LDA": -0.34, "RPBE": -0.24}], "agreement": {"margin": 0.03, "all methods": {"on_each_member's_sign": {"agree": 3, "disagree": 0}, "on_each_pair's_order": {"agree": 2, "disagree": 0, "too_close_to_tell": 1}}, "PBEsol against r²SCAN+rVV10": {"on_each_member's_sign": {"agree": 3, "disagree": 0}, "on_each_pair's_order": {"agree": 3, "disagree": 0}, "mean_difference": -0.0267, "mean_absolute_difference_as_percent_of_the_mean_size": 12.2, "mean_absolute_difference_in_changes_between_members_as_percent_of_their_mean_size": 42.9}, "LDA against r²SCAN+rVV10": {"on_each_member's_sign": {"agree": 3, "disagree": 0}, "on_each_pair's_order": {"agree": 3, "disagree": 0}, "mean_difference": -0.05, "mean_absolute_difference_as_percent_of_the_mean_size": 20.7, "mean_absolute_difference_in_changes_between_members_as_percent_of_their_mean_size": 66.7}, "RPBE against r²SCAN+rVV10": {"on_each_member's_sign": {"agree": 3, "disagree": 0}, "on_each_pair's_order": {"agree": 2, "disagree": 0, "too_close_to_tell": 1}, "mean_difference": -0.0133, "mean_absolute_difference_as_percent_of_the_mean_size": 22.0, "mean_absolute_difference_in_changes_between_members_as_percent_of_their_mean_size": 71.4}}}, {"quantity": "the energy of the change, with the film polarised upwards, in eV for each atom or OH added, removed or replaced, against the gases' molecules", "methods_and_checks": ["Each is a shorted, periodic stack at 0 K, relaxed in r²SCAN+rVV10 in VASP from one domain, with interfaces that the learned potential PET-MAD proposed. The other methods are single points on that structure. The electrodes are strained onto the film, by amounts and in cells that can differ between members. An alloy is one ordered arrangement. A stack with an electrode of pure Fe, Co or Ni has collinear spin, and any other has no spin, even if it's magnetic. These energies have no measured values to be checked against. Faces of nearly the same energy can have very different barriers, and the search can miss a lower one. Between HfO₂, Hf₀.₅Zr₀.₅O₂ and ZrO₂ on one electrode, beyond the usual shift between those films, 30% of the barriers differed by over 0.25 eV (14% of their mean), and the worst by 2.5 eV, which can reverse the change on switching. So such a difference may come from the face that was found, and not from the film or electrode."], "members": [{"member": "HfO₂", "note": "Its cell has 79 Å², with an electrode strained by up to 1%.", "r²SCAN+rVV10": -5.57, "PBEsol": -5.16, "LDA": -5.69, "RPBE": -4.55}, {"member": "Hf₀.₅Zr₀.₅O₂", "note": "Its cell has 79 Å², with an electrode strained by up to 1%. The film is reconstructed at the face that the polarisation points towards, which can move a barrier by several tenths of an eV. It has doubts on spin, carriers that may spill into the film in r²SCAN+rVV10 and a barrier that electrons in the film probably pin.", "r²SCAN+rVV10": -5.39, "PBEsol": -4.95, "LDA": -5.4, "RPBE": -4.48}, {"member": "ZrO₂", "note": "Its cell has 80 Å², with an electrode strained by up to 2%. The film is reconstructed at the face that the polarisation points towards, which can move a barrier by several tenths of an eV. It has doubts on carriers that may spill into the film in r²SCAN+rVV10 and a barrier that electrons in the film probably pin.", "r²SCAN+rVV10": -5.56, "PBEsol": -5.13, "LDA": -5.6, "RPBE": -4.61}], "agreement": {"margin": 0.05, "all methods": {"on_each_member's_sign": {"agree": 3, "disagree": 0}, "on_each_pair's_order": {"agree": 2, "disagree": 1}}, "PBEsol against r²SCAN+rVV10": {"on_each_member's_sign": {"agree": 3, "disagree": 0}, "on_each_pair's_order": {"agree": 2, "disagree": 0, "too_close_to_tell": 1}, "mean_difference": 0.427, "mean_absolute_difference_as_percent_of_the_mean_size": 7.7, "mean_absolute_difference_in_changes_between_members_as_percent_of_their_mean_size": 16.7}, "LDA against r²SCAN+rVV10": {"on_each_member's_sign": {"agree": 3, "disagree": 0}, "on_each_pair's_order": {"agree": 2, "disagree": 0, "too_close_to_tell": 1}, "mean_difference": -0.0567, "mean_absolute_difference_as_percent_of_the_mean_size": 1.0, "mean_absolute_difference_in_changes_between_members_as_percent_of_their_mean_size": 61.1}, "RPBE against r²SCAN+rVV10": {"on_each_member's_sign": {"agree": 3, "disagree": 0}, "on_each_pair's_order": {"agree": 2, "disagree": 0, "too_close_to_tell": 1}, "mean_difference": 0.96, "mean_absolute_difference_as_percent_of_the_mean_size": 17.4, "mean_absolute_difference_in_changes_between_members_as_percent_of_their_mean_size": 61.1}}}, {"quantity": "the energy of the change, with the film polarised downwards, in eV for each atom or OH added, removed or replaced, against the gases' molecules", "methods_and_checks": ["Each is a shorted, periodic stack at 0 K, relaxed in r²SCAN+rVV10 in VASP from one domain, with interfaces that the learned potential PET-MAD proposed. The other methods are single points on that structure. The electrodes are strained onto the film, by amounts and in cells that can differ between members. An alloy is one ordered arrangement. A stack with an electrode of pure Fe, Co or Ni has collinear spin, and any other has no spin, even if it's magnetic. These energies have no measured values to be checked against. Faces of nearly the same energy can have very different barriers, and the search can miss a lower one. Between HfO₂, Hf₀.₅Zr₀.₅O₂ and ZrO₂ on one electrode, beyond the usual shift between those films, 30% of the barriers differed by over 0.25 eV (14% of their mean), and the worst by 2.5 eV, which can reverse the change on switching. So such a difference may come from the face that was found, and not from the film or electrode."], "members": [{"member": "HfO₂", "note": "Its cell has 79 Å², with an electrode strained by up to 1%.", "r²SCAN+rVV10": -5.27, "PBEsol": -4.81, "LDA": -5.29, "RPBE": -4.23}, {"member": "Hf₀.₅Zr₀.₅O₂", "note": "Its cell has 79 Å², with an electrode strained by up to 1%. The film is reconstructed at the face that the polarisation points towards, which can move a barrier by several tenths of an eV. It has doubts on spin, carriers that may spill into the film in r²SCAN+rVV10 and a barrier that electrons in the film probably pin.", "r²SCAN+rVV10": -5.26, "PBEsol": -4.82, "LDA": -5.28, "RPBE": -4.29}, {"member": "ZrO₂", "note": "Its cell has 80 Å², with an electrode strained by up to 2%. The film is reconstructed at the face that the polarisation points towards, which can move a barrier by several tenths of an eV. It has doubts on carriers that may spill into the film in r²SCAN+rVV10 and a barrier that electrons in the film probably pin.", "r²SCAN+rVV10": -5.31, "PBEsol": -4.88, "LDA": -5.32, "RPBE": -4.41}], "agreement": {"margin": 0.05, "all methods": {"on_each_member's_sign": {"agree": 3, "disagree": 0}, "on_each_pair's_order": {"agree": 0, "disagree": 0, "too_close_to_tell": 3}}, "PBEsol against r²SCAN+rVV10": {"on_each_member's_sign": {"agree": 3, "disagree": 0}, "on_each_pair's_order": {"agree": 0, "disagree": 0, "too_close_to_tell": 3}, "mean_difference": 0.443, "mean_absolute_difference_as_percent_of_the_mean_size": 8.4, "mean_absolute_difference_in_changes_between_members_as_percent_of_their_mean_size": null}, "LDA against r²SCAN+rVV10": {"on_each_member's_sign": {"agree": 3, "disagree": 0}, "on_each_pair's_order": {"agree": 0, "disagree": 0, "too_close_to_tell": 3}, "mean_difference": -0.0167, "mean_absolute_difference_as_percent_of_the_mean_size": 0.3, "mean_absolute_difference_in_changes_between_members_as_percent_of_their_mean_size": null}, "RPBE against r²SCAN+rVV10": {"on_each_member's_sign": {"agree": 3, "disagree": 0}, "on_each_pair's_order": {"agree": 0, "disagree": 0, "too_close_to_tell": 3}, "mean_difference": 0.97, "mean_absolute_difference_as_percent_of_the_mean_size": 18.4, "mean_absolute_difference_in_changes_between_members_as_percent_of_their_mean_size": null}}}]}